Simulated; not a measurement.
{"formula": "Th2N2Se", "space_group": "P6_3/mmc", "property": "relaxed structure and formation energy", "method": {"name": "r²SCAN", "program": "our DFT code", "known_error": "On compounds other than oxides and halides in our tests, it missed measured formation enthalpies by 0.06 eV per atom and volumes by 1.6% on average. Its competing phases and elements may have used any of our builds. Put on one zero, their energies agreed within 0.13 meV per atom in nine of ten, but about one magnetic run in fifty ended in another state."}, "notes": ["A learned potential took the relaxation's first steps, and DFT finished it. No distortion of lower symmetry was looked for, except any that an order of spins or orbitals brings, so the crystal may be unstable against one.", "The values with spin–orbit coupling rest on a further run, with no atom moved. All the others leave it out. In our tests on ThN and ThTe, the coupling raised the formation energy by 0.01 eV per atom in our DFT code, but by 0.06 and 0.03 in VASP.", "The hull is built from a list of measured and predicted phases of these elements, in the same method. Most of those were relaxed by a learned potential and then loosely by DFT, which in a few left the potential's cell as it was.", "In our tests the cohesive energies of Th to Cm missed by up to 1 eV per atom.", "The formation energy is relative to fcc Th, N₂ molecules and trigonal Se.", "Thorium has no stable isotope, so this crystal is radioactive.", "The gap in r²SCAN is typically 20 to 30% too narrow, by our tests.", "With spin–orbit coupling a gap in r²SCAN is usually too narrow, so it needn't be nearer the real one than the gap without."], "structure": {"cell": {"a": 4.032, "c": 14.525}, "sites": [["Th", "4f", "1/3", "2/3", 0.1009], ["N", "4f", "1/3", "2/3", 0.5629], ["Se", "2b", 0, 0, 0.25]], "relaxed_in": "r²SCAN", "before_relaxation": {"source": "a calculated one from the Alexandria database", "space_group": "P6_3/mmc", "cell": {"a": 4.038, "c": 14.533}, "sites": [["Th", "4f", "1/3", "2/3", 0.101], ["N", "4f", "1/3", "2/3", 0.5631], ["Se", "2b", 0, 0, 0.25]]}}, "values": {"formation_energy_eV_per_atom": -2.19, "energy_above_hull_meV_per_atom": 13, "cohesive_energy_eV_per_atom": 6.99, "band_gap_eV": 1.66, "gap_is_direct": false, "least_direct_gap_eV": 1.87, "density_g_per_cm3": 9.27, "volume_Å3_per_atom": 20.45, "magnetic_order": "none", "formation_energy_with_spin_orbit_eV_per_atom": -2.19, "band_gap_with_spin_orbit_eV": 1.54, "least_direct_gap_with_spin_orbit_eV": 1.86, "dimensions_of_bonding": 3, "is_polar": false, "nearest_neighbours_Å": {"Th–N": 2.38, "Th–Se": 3.18}, "neighbours": {"Th": "4 N (1 at 2.38 and 3 at 2.39 Å) and 3 Se at 3.18 Å", "N": "4 Th (1 at 2.38 and 3 at 2.39 Å)", "Se": "6 Th at 3.18 Å"}, "shortest_distances_of_other_pairs_Å": {"Th–Th": 3.74}, "lowest_mixture_of_other_formulas": [{"formula": "Th3N4", "space_group": "R-3m", "share_of_atoms": 0.7, "formation_energy_eV_per_atom": -1.84, "structure_is_from": "the Materials Project"}, {"formula": "ThSe2", "space_group": "P4/n", "share_of_atoms": 0.3, "formation_energy_eV_per_atom": -2.032, "structure_is_by_analogy": true}], "energy_above_that_mixture_meV_per_atom": -293}, "measured": ["Measured on Th2N2Se (Ce2O2S type, P-3m1): density 9.43 g/cm³ (X-ray density, X-ray diffraction)."], "notes_on_the_results": {"notes": ["Through its 4 N and 3 Se, Th shares a face with 1 Th, edges with 9 Th, and corners with 6 Th.", "The crystal lies 13 meV per atom above another structure of this formula, one from the Materials Project in space group P-3m1. That structure has a formation energy of −2.203 eV per atom and 20.3 Å³ per atom, and is listed with 5 atoms in its primitive cell. On its own mesh of k-points, that structure's gap is 1.7 eV in r²SCAN. The Materials Project or the COD lists a sample in that space group.", "The ThSe₂ in the mixture lies 10 meV per atom below a measured form, which is in space group Pnma (COD 9009201).", "No moments survive from a start with parallel spins.", "The band gap is indirect, from K to Γ. The least direct gap lies at Γ."]}, "run_times": {"relaxation_and_ground_state": ["The learned potential PET-MAD, first guess at the structure, which DFT may not use (10 atoms): 11 s on 4 vCPUs (AMD EPYC).", "Our DFT code, r²SCAN single point, 3 runs (10 atoms): from 8 s (50 k-points) to 31 s (72 k-points, spin-polarised) on 4 vCPUs (Intel Xeon), summing to 48 s.", "Our DFT code, r²SCAN relaxation (10 atoms, 72 k-points, 7 steps): 13 s on 4 vCPUs (Intel Xeon).", "Our DFT code, r²SCAN single point with band energies, 3 runs (10 atoms, 72 k-points): from 9 s (bands at 12 k-points) to 38 s (bands at 47 k-points) on 4 vCPUs (Intel Xeon), summing to 56 s.", "Our DFT code, r²SCAN+SOC single point with band energies (10 atoms, 50 k-points, bands at 7 k-points): 24 s on 4 vCPUs (Intel Xeon).", "Our DFT code, r²SCAN+SOC single point with band energies (10 atoms, 50 k-points, with a search for the band edges over many further k-points): 9 s on 16 vCPUs (Intel Xeon).", "Together these used 13 vCPU-minutes."]}}